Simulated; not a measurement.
{"material": "amorphous Al₇₄Si₁₉P₇ oxide", "family": "silicate glasses and oxynitrides", "design": {"base": "Al", "second": "P", "second_percent": 7, "third": "Si", "third_percent": 19, "fourth": null, "fourth_percent": 0, "nitrogen": 0}, "nominal_atomic_percent": {"Al": 27.77, "O": 62.48, "P": 2.63, "Si": 7.13}, "method": "One cell of this glass, which learned potentials quenched from the melt and DFT then relaxed. One cell's values scatter about the glass's. Springs kept the hot anions from pairing. So fast a quench leaves more disorder than a real glass has, and the composition may really crystallise or unmix. VASP then calculated the cells in r²SCAN+rVV10 at one k-point, without spin. A cell counts as relaxed if no force is over 0.15 eV/Å. A learned potential proposes how the ions follow a strain or a field, and directions in which it slides are pinned. That can leave one cell's modulus a fifth too high. The moduli are Voigt's averages, an upper bound. Neighbours are counted within 1.32 times the cation's usual distance to its three nearest anions, and their means are over the cations. The mean bond length averages each kind of bond's median. The formation energy is from the elements' crystals and molecules, whose runs had their own cutoff and k-meshes, with no correction. The electrons' responses are plain r²SCAN's. The spectrum is of independent electrons on a finer mesh, with the empty bands raised by HSE06's shift. Tauc's line is fitted where α is 30,000 to 200,000 per cm, and no gap is given where it ends well below the cells' lowest transitions. The index is at 633 nm, from ε∞ in a finite field, with that spectrum's dispersion.", "check_against_measurements": {"summary": "Against measurements on dense films and bulk glasses of oxides and oxynitrides, this method's mean error, and its root-mean-square error in a change, were: density 1% low and 5% (45 cases); Young's modulus 18% low and 21% (29 cases); index 1% high and 3% (34 cases); dielectric constant κ 3% low and 37% (76 cases); Tauc gap 13% low and 23% (31 cases, and 1 with no value). Over amorphous materials of all sorts, they were 1% high and 2% for 50 bond lengths, and 1% high and 13% for 53 coordination numbers. No formation energy or thermal conductivity was compared.", "properties": {"density": {"bar": "met", "least_change_taken_as_resolved": "12%"}, "Young's modulus": {"bar": "missed, with an error in a change of 21% (23% among films), against a bar of 11% and 64% for predicting no change", "least_change_taken_as_resolved": "26%"}, "refractive index": {"bar": "missed, with an error in a change of 4.1% among films, against a bar of 3.5% and 19% for predicting no change", "least_change_taken_as_resolved": "7%"}, "dielectric constant κ": {"bar": "missed, with an error in a change of 37% (45% among films), against a bar of 15% and 90% for predicting no change", "least_change_taken_as_resolved": "57%"}, "Tauc gap": {"bar": "missed, with an error in a change of 23%, against a bar of 9% and 39% for predicting no change", "least_change_taken_as_resolved": "26%"}, "mean bond length": {"bar": "missed, with an error in a change of 2.7% among films, against a bar of 2% and 22% for predicting no change", "least_change_taken_as_resolved": "4%"}, "mean coordination number": {"bar": "missed, with an error in a change of 13% (15% among films), against a bar of 10% and 69% for predicting no change", "least_change_taken_as_resolved": "17%"}}}, "atoms_in_the_cell": {"Al": 27, "O": 62, "P": 3, "Si": 7}, "density_g_per_cm3": 2.779, "youngs_modulus_gpa": 113.823, "mean_coordination": 4.351, "mean_bond_length_angstrom": 1.747, "formation_energy_ev_per_atom": -3.075, "static_dielectric_constant": 6.147, "refractive_index": 1.587, "tauc_gap_ev": 5.991, "bulk_modulus_gpa": 71.73, "shear_modulus_gpa": 46.062, "electronic_dielectric_constant": 2.487, "hse06_gap_between_levels_at_gamma_ev": 5.414, "failures": [], "structure_from_the_learned_potential": {"cubic_cell_side_angstrom": 10.631, "positions_angstrom": {"Al": [[8.627, 2.171, 0.172], [0.883, 4.265, 3.2], [10.511, 9.773, 1.487], [6.11, 3.903, 9.384], [5.986, 8.905, 10.018], [1.495, 6.46, 1.211], [1.194, 8.659, 9.509], [6.777, 4.663, 6.642], [6.4, 6.964, 7.803], [7.075, 3.04, 3.576], [7.709, 0.626, 2.401], [9.621, 7.335, 10.226], [2.77, 2.413, 1.852], [8.994, 3.996, 5.414], [8.902, 0.953, 5.6], [1.511, 6.543, 6.773], [3.524, 2.756, 9.859], [1.285, 1.495, 5.804], [6.108, 0.837, 10.061], [10.137, 1.912, 2.946], [9.705, 1.955, 7.952], [3.564, 8.374, 8.155], [8.728, 4.868, 9.319], [4.412, 5.922, 5.234], [8.869, 10.166, 8.763], [3.07, 10.235, 0.327], [9.178, 4.777, 1.723]], "O": [[1.109, 9.877, 0.273], [6.12, 1.543, 3.391], [1.137, 2.597, 2.544], [8.444, 1.923, 3.573], [5.991, 3.322, 7.587], [9.964, 8.854, 9.188], [5.366, 6.063, 3.764], [2.039, 2.967, 5.232], [7.042, 5.354, 8.507], [9.304, 1.171, 9.512], [10.511, 7.154, 6.3], [4.967, 10.205, 10.626], [0.306, 5.319, 1.929], [9.511, 6.348, 8.652], [7.186, 3.868, 5.092], [8.568, 5.36, 6.442], [7.283, 9.989, 9.491], [9.547, 0.532, 1.908], [7.337, 0.236, 5.29], [9.997, 4.064, 4.019], [2.945, 6.522, 5.821], [6.853, 7.896, 0.454], [8.896, 5.752, 0.274], [9.301, 8.416, 1.17], [0.84, 9.691, 2.976], [4.576, 4.768, 9.599], [4.088, 9.016, 6.662], [7.251, 1.267, 0.814], [1.746, 7.443, 2.617], [5.238, 7.868, 8.769], [9.344, 0.274, 7.208], [8.924, 2.586, 6.45], [7.602, 6.912, 2.636], [1.16, 4.881, 7.221], [4.308, 4.106, 5.222], [3.462, 3.764, 0.973], [5.56, 5.525, 1.223], [2.968, 1.38, 0.45], [5.168, 1.672, 5.929], [10.009, 3.661, 8.739], [5.703, 6.052, 6.469], [1.937, 7.635, 8.107], [9.457, 3.065, 1.433], [7.879, 7.75, 7.26], [1.969, 3.482, 9.436], [2.449, 0.268, 5.834], [3.67, 2.47, 3.392], [3.156, 9.478, 1.978], [2.523, 4.696, 3.601], [3.092, 6.319, 0.604], [2.887, 9.384, 9.412], [4.77, 10.229, 4.505], [7.344, 9.579, 2.557], [7.761, 3.478, 9.933], [10.499, 1.196, 4.741], [3.789, 2.189, 8.013], [7.425, 4.463, 2.55], [5.314, 2.443, 10.102], [2.717, 8.785, 4.361], [5.979, 0.909, 8.166], [0.794, 2.17, 7.417], [0.713, 7.229, 10.524]], "P": [[2.139, 8.869, 2.945], [3.185, 3.523, 4.399], [5.169, 1.956, 7.445]], "Si": [[5.891, 0.686, 4.79], [0.991, 3.674, 8.217], [7.731, 8.273, 1.74], [4.152, 5.166, 0.484], [6.383, 5.815, 2.584], [9.188, 6.795, 7.094], [3.491, 9.777, 5.41]]}}, "structure_relaxed_by_dft": {"cubic_cell_side_angstrom": 10.63, "positions_angstrom": {"Al": [[8.631, 2.181, 0.177], [0.877, 4.27, 3.195], [10.509, 9.776, 1.477], [6.105, 3.909, 9.388], [5.977, 8.907, 10.018], [1.49, 6.46, 1.212], [1.195, 8.659, 9.502], [6.776, 4.66, 6.643], [6.391, 6.965, 7.801], [7.074, 3.046, 3.581], [7.71, 0.634, 2.404], [9.623, 7.336, 10.222], [2.765, 2.412, 1.848], [9.0, 3.994, 5.429], [8.906, 0.948, 5.602], [1.505, 6.541, 6.76], [3.518, 2.749, 9.857], [1.289, 1.493, 5.808], [6.111, 0.842, 10.069], [10.14, 1.908, 2.955], [9.699, 1.953, 7.955], [3.557, 8.36, 8.152], [8.722, 4.872, 9.312], [4.415, 5.919, 5.231], [8.866, 10.166, 8.768], [3.069, 10.231, 0.321], [9.171, 4.786, 1.707]], "O": [[1.118, 9.874, 0.271], [6.118, 1.55, 3.395], [1.133, 2.594, 2.549], [8.444, 1.93, 3.574], [5.981, 3.328, 7.589], [9.967, 8.859, 9.188], [5.365, 6.07, 3.759], [2.077, 2.95, 5.257], [7.035, 5.358, 8.509], [9.295, 1.177, 9.514], [10.51, 7.163, 6.292], [4.963, 10.21, 10.625], [0.299, 5.32, 1.923], [9.508, 6.354, 8.649], [7.193, 3.868, 5.098], [8.569, 5.357, 6.451], [7.28, 9.986, 9.498], [9.548, 0.533, 1.91], [7.338, 0.241, 5.295], [10.016, 4.064, 4.047], [2.937, 6.504, 5.81], [6.841, 7.897, 0.459], [8.895, 5.756, 0.264], [9.3, 8.418, 1.165], [0.854, 9.697, 2.959], [4.571, 4.775, 9.589], [4.085, 8.995, 6.657], [7.254, 1.276, 0.816], [1.735, 7.44, 2.619], [5.228, 7.866, 8.771], [9.342, 0.27, 7.215], [8.918, 2.581, 6.458], [7.612, 6.911, 2.63], [1.144, 4.882, 7.211], [4.324, 4.103, 5.197], [3.459, 3.761, 0.967], [5.565, 5.51, 1.219], [2.958, 1.379, 0.444], [5.166, 1.667, 5.94], [10.002, 3.663, 8.739], [5.699, 6.05, 6.468], [1.932, 7.624, 8.102], [9.456, 3.074, 1.437], [7.87, 7.749, 7.262], [1.971, 3.491, 9.433], [2.447, 0.256, 5.833], [3.665, 2.459, 3.387], [3.164, 9.454, 1.961], [2.519, 4.68, 3.601], [3.093, 6.321, 0.617], [2.89, 9.38, 9.402], [4.774, 10.227, 4.509], [7.348, 9.586, 2.564], [7.755, 3.48, 9.931], [10.502, 1.2, 4.745], [3.789, 2.179, 8.016], [7.433, 4.466, 2.552], [5.309, 2.448, 10.106], [2.723, 8.784, 4.343], [5.991, 0.92, 8.176], [0.79, 2.169, 7.418], [0.715, 7.23, 10.521]], "P": [[2.142, 8.862, 2.932], [3.189, 3.512, 4.397], [5.173, 1.958, 7.451]], "Si": [[5.891, 0.689, 4.792], [0.987, 3.675, 8.214], [7.731, 8.278, 1.741], [4.151, 5.166, 0.481], [6.388, 5.818, 2.581], [9.186, 6.8, 7.09], [3.491, 9.766, 5.404]]}}, "run_times": ["melt and quench on the learned potential PET-MAD-S 1.6 (with VASP's single points, to correct its pressure), 6 runs (98 to 99 atoms): 6,589 to 9,668 s each on 4 vCPUs (AMD EPYC).", "r²SCAN+rVV10 relaxation in VASP, 6 runs (98 to 99 atoms): 128 to 440 s each on 16 vCPUs (AMD EPYC, Intel Xeon).", "r²SCAN response to a field in VASP, 4 runs (98 to 99 atoms): 348 to 1,127 s each on 16 vCPUs (AMD EPYC).", "r²SCAN+rVV10 force constants in VASP, 4 runs (98 to 99 atoms): 327 to 666 s each on 16 vCPUs (AMD EPYC, Intel Xeon).", "r²SCAN+rVV10 elastic constants in VASP, 6 runs (98 to 99 atoms): 443 to 924 s each on 16 vCPUs (AMD EPYC, Intel Xeon).", "HSE06 levels in VASP, 4 runs (98 to 99 atoms): 74 to 84 s each on 16 vCPUs (AMD EPYC, Intel Xeon).", "r²SCAN optical spectrum in VASP, 4 runs (98 to 99 atoms): 362 to 617 s each on 16 vCPUs (AMD EPYC, Intel Xeon)."]}